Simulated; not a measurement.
{"property": "capture of carriers at a defect's level", "host": "hexagonal La₂O₃", "formula": "La2O3", "space_group": "P-3m1", "defect": "C on a site of La", "symbol": "C_La", "level": "(0/-1)", "method": "Every value is calculated by DFT, and not measured, in our plane-wave PAW DFT code. Each is under its method's name: the screened hybrid HSE06; DD-r²SCAN, which is r²SCAN with a share of 1/ε∞ = 0.225 of unscreened exact exchange; the middle-range hybrid HISS; or plain r²SCAN, whose gap is too narrow. The cell has 120 sites, on r²SCAN's lattice, with one mean-value k-point and smooth cutoffs centred on 510 eV (HSE06 and HISS) and 540 eV (DD-r²SCAN and r²SCAN). Each charge's start came from a search of many sites, shapes and spins in r²SCAN and HSE06, on an earlier build. HSE06 relaxed those starts. To find two states that a downhill path joins, one charge's structure is then given the other charge and relaxed. Each method relaxed both states at those spins, and followed each along the line through the minima, with closed shells kept unpolarised. Lower electronic states were searched for at both minima's structures, and not at the other points. The points take a looser SCF tolerance than the default, which moved a test's energy by under 0.2 meV. Where the carrier leaves its orbital on the defect, the difference of the two curves is extended as a straight line. Levels have Kumagai and Oba's correction (Phys. Rev. B 89, 195205), and count from that method's own band edges. The ions beyond the cell are added, as a second vibration that a point charge displaces, to the relaxation energies, Huang–Rhys factors, light, barriers and cross-sections. Cross-sections follow Alkauskas, Yan and Van de Walle (Phys. Rev. B 90, 075202), on each method's anharmonic curves. All take HSE06's electron–phonon coupling with the bands within 26 meV of the edge, uncorrected for the cell's charge, and a point charge's Sommerfeld factor at HSE06's harmonic mean mass. That analysis is by our own code. There is no spin–orbit coupling, dispersion term, vibrational entropy or narrowing of the gap by vibrations.", "lab_check": {"result": "This kind missed most of the marks that were set before it was compared with measurements. Only its levels passed. The figures are HSE06's, mostly for Si, Ge and GaN, and no gate oxide or silicon nitride was checked.", "levels": "Passed in HSE06 and DD-r²SCAN, and missed in the other two. 55 of 57 were found, and missed by 0.13 eV on average (10% of the gap), and by up to 0.67. DD-r²SCAN's missed by 0.13, HISS's by 0.18 and r²SCAN's by 0.28. Differences within a host missed by 0.14 eV, which is 90% of their mean size, though those over 0.2 eV had the right sign in 93% of pairs. The only three in oxides (Ga₂O₃ and ZnO) were all about 0.4 eV too shallow (34 to 71% of their depth). HSE06's gaps of GaN and AlN are 8% too narrow, and the other hybrids' 5 to 16% too wide. Oxides' gaps may be further off.", "relaxation_energies": "Missed. 20 were too large by 0.17 eV on average (53% of the measured mean), as an offset and not a factor, and the other hybrids' were larger still. In GaN about 0.07 eV of that comes from how the measured ones are defined. Changes within a host were good to 28%, and those over 0.1 eV had the right sign in 96% of pairs. Ten phonon energies were 37% too low, largely as they leave out the ions beyond the cell.", "light": "Missed. All 16 energies were too low, by 0.45 eV on average (17%; DD-r²SCAN's missed by 12% and HISS's by 11%) and by up to 1.3 in ZnO, though changes over 0.2 eV within a host all had the right sign. Ten widths in GaN were within 11% on average, but their order was unreliable.", "cross_sections": "Missed badly. 30 of 44 got a value. The 16 that release under three times their relaxation energy were off by a median factor of 10, and by up to 10⁵. The other 14 were off by a median factor of about 6,000, and by up to 10¹⁰ or more, nearly all too low, as were all 7 at attractive centres.", "barriers": "Missed. The cross-sections' own had a value for only 11, which missed by 0.02 eV on average, or as much as their size. Of the 16 classical barriers on the curves, 8 were under 0.1 eV, and the rest were 0.12 to 2.3 eV. So a high barrier or a small cross-section here doesn't show that the real capture is slow."}, "known_error": "A random sample, of 69 levels of 25 defects, was repeated in HSE06 in a cell about twice as large, at one k-point. In gaps over 2 eV the levels moved by 0.3% of the gap on average, the relaxation energies by 1.5% of their mean and the barriers by 5% of theirs. In narrower gaps those were 1.3%, 7% and 27%, the last mostly in a few cases. Cross-sections typically moved under twofold, but at worst by over 10⁵ (in Ge). By the later, fuller set of those repeats, about one in nine distances between the minima, and one in seven Huang–Rhys factors, moved by 10% or more. Searching 26 crossings in all coordinates changed their barriers by about 20% of their mean, and lowered 5 by over 0.1 eV. In a small cell, VASP's HSE06 repeated 172 sums of the two relaxation energies to 0.3% of their mean in the wider gaps, and to 0.5% in the narrower. In one more it ended in another electronic state, and was 55% higher. A barrier that rests on an extended curve is rough. Searching 61 defects again, with three times the random moves, found a lower state at 7 of their 183 stable charges (4%).", "definitions": "Q is the mass-weighted distance along the straight line from the higher charge's minimum (x = 0) to the lower's (x = 1). A charge's relaxation energy is its energy at the other's structure above its own minimum. Its phonon energy is from the cell's curvature along Q about that minimum, and its Huang–Rhys factor counts the phonons in its relaxation. A barrier on the curves is the least classical energy at which the two states meet, with the carrier at its band's edge. Tunnelling or a crossing off the line can make a real activation energy far lower, and a repulsive centre's field adds to it. Marcus's is (released − λ)²/4λ, for the mean relaxation energy λ, where the two are within twofold. A capture is inverted if it releases more than the final charge's relaxation energy. Light's energies are vertical ones, between the level and that band's edge. They're given where they lie in the gap and both charges keep the carrier on the defect, and don't show that it glows. A width is at half height, for a Gaussian. It takes one vibration along the line for all those in the cell, and so is narrower than they would give wherever soft and stiff ones both take part. A cross-section is for direct capture by many phonons alone, into one final structure, and is the coefficient over √(3kT/m), with the density-of-states mass. It leaves out capture through excited or hydrogen-like states, other vibrations, Auger capture and light, so a real one can be far larger. The carrier is taken to be in its band, though many oxides trap holes by themselves. A host's atom between the sites, with an empty site beside it, has sometimes just swung aside by about 1 Å, with its bonds whole. A small v is a vacancy.", "notes_with_values_in_HSE06_unless_they_name_another_method": ["In this host HSE06 traps a hole with no defect, about 0.29 eV from its band's edge. So a defect binds one only by as much as its level is deeper than that.", "Some of these results are doubtful; see the notes after them."], "band_gap_eV": {"HSE06": 5.24, "DD-r²SCAN": 6.03, "HISS": 5.89, "r²SCAN": 4.23}, "level_above_valence_band_eV": {"HSE06": 4.91, "DD-r²SCAN": 5.47, "HISS": 5.58, "r²SCAN": 4.16}, "distance_between_the_minima_u½Å": {"HSE06": 3.11, "DD-r²SCAN": 3.04, "HISS": 3.12, "r²SCAN": 2.48}, "longest_move_of_an_atom_Å": {"HSE06": 0.14, "DD-r²SCAN": 0.12, "HISS": 0.13, "r²SCAN": 0.1}, "part_of_each_relaxation_energy_from_ions_beyond_the_cell_eV": 0.31, "states": [{"charge": 0, "net_spin_μB": 1, "structure_in_HSE06": "One C lies 0.79 Å from a 7-fold site of La, with 3 O at 1.29 to 1.30 Å. One O lies between the sites, with 1 C at 1.30 Å, 2 O at 2.24 Å and 3 La at 2.65 to 2.93 Å. One O lies between the sites, with 4 La at 2.32 to 2.54 Å, 1 C at 2.79 Å and 3 O at 2.86 to 2.88 Å. A 4-fold site of O is empty, 1.66 Å from the C, 2.09 Å from the O and 1.13 Å from the O. A 4-fold site of O is empty, 2.30 Å from the C, 1.01 Å from the O and 3.67 Å from the O. The two empty sites are 2.89 Å apart.", "relaxation_energy_eV": {"HSE06": 0.76, "DD-r²SCAN": 0.79, "HISS": 0.8, "r²SCAN": 0.63}, "phonon_energy_meV": {"HSE06": 20, "DD-r²SCAN": 20, "HISS": 20, "r²SCAN": 20}, "Huang_Rhys_factor": {"HSE06": 28.0, "DD-r²SCAN": 28.0, "HISS": 29.0, "r²SCAN": 21.0}}, {"charge": -1, "net_spin_μB": 0, "structure_in_HSE06": "One C lies 0.77 Å from a 7-fold site of La, with 3 O at 1.29 to 1.30 Å. One O lies between the sites, with 4 La at 2.31 to 2.56 Å, 1 C at 2.77 Å and 3 O at 2.87 to 2.89 Å. One O lies between the sites, with 1 C at 1.29 Å, 2 O at 2.24 Å and 3 La at 2.68 to 3.09 Å. A 4-fold site of O is empty, 2.30 Å from the C, 3.70 Å from the O and 1.03 Å from the O. A 4-fold site of O is empty, 1.68 Å from the C, 1.09 Å from the O and 2.07 Å from the O. The two empty sites are 2.89 Å apart.", "relaxation_energy_eV": {"HSE06": 0.65, "DD-r²SCAN": 0.68, "HISS": 0.68, "r²SCAN": 0.49}, "phonon_energy_meV": {"HSE06": 19, "DD-r²SCAN": 20, "HISS": 20, "r²SCAN": 19}, "Huang_Rhys_factor": {"HSE06": 23.0, "DD-r²SCAN": 23.0, "HISS": 23.0, "r²SCAN": 15.0}}], "electron_capture": {"reaction": "C_La(0) + e⁻ → C_La(-1)", "centre": "neutral", "energy_released_eV": {"HSE06": 0.33, "DD-r²SCAN": 0.56, "HISS": 0.31, "r²SCAN": 0.06}, "barrier_on_the_curves_eV": {"HSE06": 0.05, "DD-r²SCAN": 0.01, "HISS": 0.06}, "Marcus's_barrier_eV": {"HSE06": 0.05, "DD-r²SCAN": 0.01, "HISS": 0.06, "r²SCAN": 0.11}, "absorbed_light_that_frees_the_carrier_eV": {"HSE06": 1.09, "DD-r²SCAN": 1.34, "HISS": 1.12, "r²SCAN": 0.69}, "direct_multiphonon_cross_section_at_300_K_cm²": {"HSE06": 5.5e-15, "DD-r²SCAN": 2.5e-14, "HISS": 3.2e-15, "r²SCAN": 3.1e-16}, "its_range_among_the_hybrids_in_decades": 0.9, "in_HSE06": {"coupling_eV_per_u½Å": 0.032, "coupling_taken_at": "C_La(-1)", "Sommerfeld_factor_at_300_K": 1.0, "coefficient_at_300_K_cm³_per_s": 6.3e-08, "cross_section_cm²": {"150 K": 5.4e-15, "450 K": 5.6e-15}, "its_activation_energy_near_300_K_eV": 0.0}}, "hole_capture": {"reaction": "C_La(-1) + h⁺ → C_La(0)", "centre": "attractive", "energy_released_eV": {"HSE06": 4.91, "DD-r²SCAN": 5.47, "HISS": 5.58, "r²SCAN": 4.16}, "barrier_on_the_curves_eV": {"HSE06": "over 2.5", "DD-r²SCAN": "over 2.5", "HISS": "over 2.5", "r²SCAN": "over 2.5"}, "Marcus's_barrier_eV": {"HSE06": "over 2.5", "DD-r²SCAN": "over 2.5", "HISS": "over 2.5", "r²SCAN": "over 2.5"}, "emitted_light_eV": {"HSE06": 4.14, "DD-r²SCAN": 4.69, "HISS": 4.78, "r²SCAN": 3.53}, "its_width_at_0_K_eV": {"HSE06": 0.4, "DD-r²SCAN": 0.41, "HISS": 0.41, "r²SCAN": 0.39}, "doubts_on_the_cross_section": "In HSE06 the capture releases over three times its relaxation energy, where one vibration gives far too little, and other routes usually take over. An attractive centre often captures much faster through its hydrogen-like states.", "direct_multiphonon_cross_section_at_300_K_cm²": {"HSE06": "under 1e-24", "DD-r²SCAN": "under 1e-24", "HISS": "under 1e-24", "r²SCAN": "under 1e-24"}, "in_HSE06": {"coupling_eV_per_u½Å": 0.01, "coupling_taken_at": "C_La(-1)", "Sommerfeld_factor_at_300_K": 8.5}}, "agreement_between_methods": {"the_level_lies": {"in the gap's upper half": "HSE06, DD-r²SCAN, HISS and r²SCAN"}, "the_lower_barrier_on_the_curves_is": {"the electron's": "HSE06, DD-r²SCAN, HISS and r²SCAN"}, "the_electron's_capture_is": {"not inverted": "HSE06, DD-r²SCAN, HISS and r²SCAN"}, "the_hole's_capture_is": {"inverted": "HSE06, DD-r²SCAN, HISS and r²SCAN"}, "range_of_λ_among_the_hybrids_as_percent_of_its_mean": 5}, "atoms_in_HSE06": {"orbital_that_takes_the_carrier": "By Löwdin's projections at x = 0.5 and one k-point, which can make like atoms differ, it has 18% on La2 (mostly d), 18% on La1 (mostly d), 18% on La5 (mostly d), 9% on La7 (mostly d), 7% on La9 (mostly d) and 7% on La8 (mostly d), and 7% on the half of the atoms that is furthest from the defect.", "bonds_and_near_distances_that_change_most_Å_from_0_to_-1": ["O8–La2 2.779 → 3.019", "La1–O9 2.830 → 3.008", "O8–La10 2.769 → 2.624", "La8–O10 2.758 → 2.893", "La2–O1 2.932 → 2.806", "La9–O11 2.798 → 2.918"], "columns": "atom | place at x = 0, in Å from the defect's middle | move to x = 1, in Å | moments at x = 0 and 1, in μB", "nearest_atoms": ["C1 | -0.65 -0.36 0.86 | 0.05 0.03 0.01 | 0.00 0.00", "O1 | 0.48 0.28 0.87 | 0.05 0.03 0.02 | 0.02 0.00", "O2 | -0.57 -0.33 -1.93 | 0.02 0.01 0.03 | 0.00 0.00", "O3 | -0.65 -1.65 0.84 | 0.05 0.03 0.00 | 0.00 0.00", "O4 | -1.76 0.29 0.84 | 0.06 0.03 0.00 | 0.00 0.00", "La1 | 3.23 -0.39 1.62 | -0.04 0.04 -0.06 | 0.20 0.00", "La2 | 1.28 3.00 1.61 | 0.02 -0.07 -0.06 | 0.20 0.00", "La3 | -0.60 -2.63 -1.65 | 0.02 0.01 0.00 | 0.00 0.00", "La4 | -2.59 0.79 -1.64 | 0.02 0.01 0.00 | 0.00 0.00", "La5 | 1.45 0.82 -1.54 | 0.04 0.03 0.00 | 0.17 0.00", "La6 | -0.60 -0.31 -4.47 | 0.00 0.00 0.01 | 0.00 0.00", "O5 | -0.67 2.27 -3.14 | -0.04 0.00 -0.01 | 0.00 0.00", "O6 | 1.65 -1.73 -3.09 | -0.02 -0.04 -0.02 | 0.00 0.00", "O7 | 3.25 -0.45 -0.79 | 0.01 -0.07 -0.07 | 0.03 0.00", "La7 | 5.21 2.98 1.59 | -0.07 -0.04 -0.02 | 0.07 0.00", "La8 | 5.22 0.74 -1.40 | -0.05 0.03 0.04 | 0.05 0.00", "La9 | 3.29 4.13 -1.40 | 0.00 -0.06 0.04 | 0.05 0.00", "O8 | 1.37 5.32 3.15 | 0.00 0.12 0.07 | 0.00 0.00", "O9 | 5.29 -1.50 3.21 | 0.06 -0.06 0.05 | 0.00 0.00", "O10 | 5.26 -1.54 -2.94 | 0.01 -0.07 -0.04 | 0.00 0.00", "O11 | 1.32 5.33 -2.99 | -0.04 0.05 -0.04 | 0.00 0.00", "La10 | 1.41 7.61 4.70 | 0.00 -0.01 0.02 | 0.00 0.00"]}, "curves_in_HSE06": {"columns": "x | Q in u½Å | the cell's energy in eV above its own minimum, of C_La(0) | of C_La(-1). Brackets mark a point that the curve leaves out, as one charge's electrons are changing their state there or before it, and a dash one that wasn't obtained.", "points": ["-2.91 | -9.06 | (3.140) | –", "-1.99 | -6.20 | (1.250) | –", "-1.19 | -3.71 | 0.563 | (0.995)", "-0.56 | -1.74 | 0.134 | (0.660)", "0.00 | 0.00 | 0.000 | 0.339", "0.25 | 0.78 | 0.028 | 0.205", "0.50 | 1.56 | 0.112 | 0.097", "0.75 | 2.33 | 0.254 | 0.025", "1.00 | 3.11 | 0.454 | 0.000", "1.59 | 4.96 | 1.172 | 0.158", "2.14 | 6.67 | 2.152 | 0.616", "2.70 | 8.39 | 3.461 | 1.413", "3.26 | 10.15 | 5.161 | 2.614"]}, "host_crystal": {"primitive_cell_Å": ["3.9352 0.0000 0.0000", "-1.9676 3.4080 0.0000", "0.0000 0.0000 6.1270"], "supercell_matrix": [[2, 4, 0], [2, -2, 0], [-1, -2, -2]], "nearest_image_Å": 13.6, "means_over_directions_in_r²SCAN": {"optical_permittivity": 4.45, "static_permittivity": 26.2, "mean_longitudinal_optical_phonon_meV": 64}, "masses_of_one_band_and_valley_in_HSE06": {"electron": {"density_of_states": 1.0, "harmonic_mean": 1.0}, "hole": {"density_of_states": 2.3, "harmonic_mean": 1.9}}}, "notes_on_the_results": {"notes_with_values_in_HSE06_unless_they_name_another_method": ["C_La(0) is never the lowest charge (a negative U), by at least 0.72 eV: +1 and -3 are equal at 4.01 eV from the valence band's edge.", "This C_La(-1) lies 1.58 eV above the lowest that was found at that charge, and so is metastable. The level between the two charges' lowest states is at 3.33 eV from the valence band's edge.", "C_La(-1) is never the lowest charge (a negative U), by at least 0.04 eV: +1 and -3 are equal at 4.01 eV from the valence band's edge.", "At the other charge's structure C_La(-1) has a lower electronic state than the one whose values are given: by 0.06 eV in r²SCAN (net spin 0 μB).", "With no defect, this host traps electrons in HSE06, and this level is little deeper than that, if at all. "]}, "run_times": ["HSE06 relaxation and search for lower electronic states in our DFT code, 4 runs (120 atoms): 22 to 37 s each on one H100.", "HSE06 in our DFT code: both charges' relaxations, the points of both curves, and the searches for lower electronic states (120 atoms): 173 s on one H100.", "HSE06 relaxation of the perfect supercell, and band edges in the primitive cell, in our DFT code (120 atoms): 19 s on one H200.", "HSE06 electron–phonon couplings with the band edges in our DFT code (120 atoms): 185 s on one H100.", "DD-r²SCAN in our DFT code: both charges' relaxations, the points of both curves, and the searches for lower electronic states (120 atoms): 274 s on one H100.", "DD-r²SCAN relaxation of the perfect supercell, and band edges in the primitive cell, in our DFT code (120 atoms): 19 s on one H200.", "HISS in our DFT code: both charges' relaxations, the points of both curves, and the searches for lower electronic states (120 atoms): 219 s on one H100.", "HISS relaxation of the perfect supercell, and band edges in the primitive cell, in our DFT code (120 atoms): 31 s on one H200.", "r²SCAN in our DFT code: both charges' relaxations, the points of both curves, and the searches for lower electronic states (120 atoms): 1,242 s on 32 vCPUs (AMD EPYC 9755).", "r²SCAN relaxation of the perfect supercell, and band edges in the primitive cell, in our DFT code (120 atoms): 18 s on 32 vCPUs (AMD EPYC)."]}